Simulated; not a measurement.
{"formula": "Cr2N", "space_group": "P-31m", "property": "relaxed structure and formation energy", "method": {"name": "r²SCAN", "program": "dft", "known_error": "On magnetic metals in our tests, it missed measured formation enthalpies by 0.08 eV per atom and volumes by 2% on average. Its competing phases and elements may have used one too. Put on one zero, their energies agreed within 0.13 meV per atom in nine of ten, but about one magnetic run in fifty ended in another state."}, "notes": ["A learned potential took the relaxation's first steps, and DFT finished it. No distortion of lower symmetry was looked for, except any that an order of spins or orbitals brings, so the crystal may be unstable against one.", "The hull is built from a list of measured and predicted phases of these elements, in the same method. Most of those were relaxed by a learned potential and then loosely by DFT, which in a few left the potential's cell as it was.", "In our tests the cohesive energies of 22 transition metals missed by 0.4 eV per atom on average, and a compound carries its elements' errors in proportion.", "The states at the Fermi level are averaged over about 0.1 eV.", "A label such as N1 counts that element's sites, in the structure's order.", "The formation energy is relative to antiferromagnetic bcc Cr and N₂ molecules.", "A real form can lie above another if it is made at high pressure or temperature. DFT can also misrank two forms, as r²SCAN puts rutile above anatase, and hcp Co above bcc.", "r²SCAN can give a metal moments that are too large, or that the real one lacks, and can choose the wrong order.", "r²SCAN puts the magnetic metals Cr, Fe and Co too low in energy beside many of their compounds, so this crystal's energy above the hull may be too high."], "values": {"formation_energy_eV_per_atom": -0.437, "energy_above_hull_meV_per_atom": 138, "cohesive_energy_eV_per_atom": 4.36, "band_gap_eV": 0.0, "states_at_fermi_level_per_eV_per_atom": 0.42, "unenhanced_sommerfeld_coefficient_mJ_per_K2_per_mol_of_atoms": 0.99, "density_g_per_cm3": 6.36, "volume_Å3_per_atom": 10.27, "magnetic_order": "antiferromagnetic", "kind_of_order_is_decided_in_this_method": true, "net_moment_μB_per_formula_unit": 0.0, "dimensions_of_bonding": 3, "is_polar": false, "nearest_neighbours_Å": {"Cr–N": 1.97}, "neighbours": {"Cr": "3 N (1 at 1.97 and 2 at 1.98 Å) and 12 Cr at 2.74 to 2.82 Å", "N1": "6 Cr at 1.97 Å [NCr₆ octahedron]", "N2": "6 Cr at 1.98 Å [NCr₆ octahedron]"}, "lowest_mixture_of_other_formulas": [{"formula": "CrN", "space_group": "Fm-3m", "share_of_atoms": 0.667, "formation_energy_eV_per_atom": -0.862, "structure_is_from": "the Materials Project"}, {"formula": "Cr", "share_of_atoms": 0.333}], "energy_above_that_mixture_meV_per_atom": 138}, "measured": ["Measured at an unlisted temperature: a = 4.811 Å and c = 4.477 Å (Cabana et al., Inorganic Chemistry, 2004; COD 4311894). The relaxed volume is 3.0% larger. In the measured cell, the relaxed fractional coordinates put every atom within 0.02 Å of its measured place.", "Measured: band gap 0 eV (metallic, no gap).", "Measured: cohesive energy 4.78 eV per atom (hexagonal, atomization enthalpy at 298 K, thermochemical cycle).", "Measured: density 6.51 g/cm³ (hexagonal, theoretical).", "Measured: density 6.51 g/cm³ (X-ray density).", "Measured: density 6.51 g/cm³ (hexagonal, theoretical density).", "Measured: formation enthalpy -26.5 kcal/mol, or -0.383 eV/atom (298 K).", "Measured: formation enthalpy -105.4 kJ/mol (298 K).", "Measured: formation enthalpy -131.8 kJ/mol (298.15 K).", "Measured: volume 9.97 Å³/atom (diffraction)."], "structure": {"cell": {"a": 4.852, "c": 4.534}, "sites": [["Cr", "6k", 0.3353, 0, 0.2454], ["N", "1a", 0, 0, 0], ["N", "2d", "1/3", "2/3", 0.5]], "relaxed_in": "r²SCAN", "before_relaxation": {"source": "a measured one from the Crystallography Open Database", "space_group": "P-31m", "cell": {"a": 4.811, "c": 4.477}, "sites": [["Cr", "6k", 0.333, 0, 0.2491], ["N", "1a", 0, 0, 0], ["N", "2d", "1/3", "2/3", 0.5]]}}, "notes_on_the_results": {"notes": ["Through its 3 N, Cr shares an edge with 1 Cr, and corners with 13 Cr (Cr–N–Cr 89 to 180°).", "Another structure of this formula, one built by analogy with a form of Mn₂N, in space group Pbcn, lies 11 meV per atom below the crystal. That structure has a formation energy of −0.448 eV per atom and 10.4 Å³ per atom, and is listed with 12 atoms in its primitive cell. On its own mesh of k-points, that structure's gap is zero in r²SCAN (a full calculation may find another magnetic order, and a gap that differs by about 1 eV).", "The relaxed crystal is itself among the listed phases, one from the Materials Project, and the Materials Project or the COD lists a sample in its space group.", "In its magnetic order, a distortion strains the crystal by up to 1.1% and shifts atoms by up to 0.08 Å, which is averaged out in the structure that is given. Before that averaging, 2/3 of Cr has 3 N (1 at 1.97, 1 at 1.99 and 1 at 2.00 Å) and 1/3 has 3 N at 1.97 Å."]}, "run_times": {"relaxation_and_ground_state": ["r²SCAN single point, 9 runs (9 atoms): from 9 s (150 k-points, spin-polarised) to 17 s (640 k-points, spin-polarised, light settings) on 4 vCPUs (AMD EPYC), summing to 1.7 min.", "r²SCAN single point, 24 runs (spin-polarised): from 7 s (18 atoms, 324 k-points, light settings) to 22 s (9 atoms, 9×9×9 k-mesh, light settings) on 16 vCPUs, summing to 4.7 min.", "r²SCAN relaxation, 9 runs (spin-polarised): from 10 s (9 atoms, 8×8×8 k-mesh, 6 steps) to 47 s (9 atoms, 576 k-points, 9 steps) on 16 vCPUs (AMD EPYC), summing to 3.0 min.", "r²SCAN single point, 3 runs (9 atoms, spin-polarised, light settings): from 42 s to 46 s (both of those: 576 k-points) on 4 vCPUs (AMD EPYC), summing to 2.2 min.", "r²SCAN single point, 2 runs (9 atoms, 9×9×9 k-mesh, spin-polarised, light settings): 3.2 min each on 16 vCPUs (AMD EPYC).", "r²SCAN single point with band energies (18 atoms, 480 k-points, bands at 369 k-points, spin-polarised): 59 s on 16 vCPUs (AMD EPYC).", "Together these used 4.3 vCPU-hours."]}}